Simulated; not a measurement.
{"material": "amorphous SiO₂/largely crystalline HfO₂ with an oxide layer of 50% Mg and 50% Sc, at 10.9×10¹⁴ cations/cm²", "family": "thinner and thicker dipole layers between amorphous silica and largely crystalline hafnia", "design": {"dopant": "Sc", "codopant": "Mg", "share": 50, "cations": 12}, "added_cations_1e14_per_cm2": {"Mg": 5.44, "Sc": 5.44}, "method": "Learned potentials made this structure. NEP89 quenched the two films, and PET-MAD relaxed them, and then, with every mass set to 25 u, melted the middle of the stack at 5000 K, held it at 3200 K for 4.5 ps, cooled it to 1400 K in 9 ps and then to 100 K, and relaxed it. r²SCAN at 500 eV (PAW, Γ point, dipole correction) then relaxed it for up to 12 steps, towards 0.12 eV/Å. Atoms tagged 0 stayed where the potentials put them, and those tagged 2 moved as one body. The undoped stacks' and crystalline oxides' values were calculated beforehand in the DFT code, with the same PAW files. A threshold shift is the vacuum step of a blank, which is the same stack with a layer of HfO₂, less this stack's. The blank's layer has as many cations as this one. What HSE06 adds to the blank is taken from a blank with eight. No cell was tested for whether bonds still join the silica to the hafnia.", "check_against_measurements": "At this dose the method failed its check. With La, Al and Y, mean shifts from the blank were 0.37 V off, where predicting no shift gives 0.29, though the three came out in the measured order. From the stack with no layer, which wasn't the check's zero, they were 0.20 V off. The measured values were interpolated or scaled from other doses, and the other elements and quantities are unchecked at this one. Measured with Mg alone, in other stacks: −0.2 V (Ritzenthaler et al., ICICDT 2015) and −0.5 V (Sato et al., VLSI Symposium 2008), both at unknown doses. Measured with Sc alone, in other stacks: −0.05 V for a whole film of its oxide, with fixed charge taken out (Adachi et al., ECS Transactions 11(4), 157, 2007).", "limits": "There is no silicon channel, gate metal or fixed charge, and the layer was put at the interface by hand. The potentials have no explicit long-range electrostatics. PET-MAD's energies favour large dipoles more than r²SCAN's do, so it probably exaggerates differences between layers. The slab's free faces can set its gap. The melt's height is fixed by an assumed volume for each oxide, which the added thickness mostly repeats.", "note": "This is one small glass. Its step scatters from glass to glass by 0.6 to 1.2 V, depending on the layer, so only the mean of many is a prediction. A state's shares are as the DFT code divides it among the atoms, and another division would give other shares.", "zero_of_the_shifts": "The blank only adds HfO₂ to HfO₂, which should shift nothing, yet its vacuum step lies 0.41 ± 0.05 V from that of the stack with no layer, for an unknown cause. So the zero of these shifts is unsure by about that much, and those from the blank were mostly more negative than the measured ones.", "threshold_shift_of_all_cells_V": {"mean": -0.558, "standard_error": 0.078, "cells": 127, "mean_from_the_stack_with_no_layer": -0.146}, "r2SCAN": {"vacuum_step_hafnia_less_silica_eV": -0.489, "slab_gap_eV": 3.972, "highest_filled_state_shares": {"O": 0.95, "Si": 0.0, "Hf": 0.04, "Mg": 0.0, "Sc": 0.0}, "lowest_empty_state_shares": {"O": 0.27, "Si": 0.01, "Hf": 0.08, "Mg": 0.01, "Sc": 0.64}, "threshold_shift_V": -1.315, "largest_force_left_eV_per_angstrom": 0.111, "dopants": {"Mg": {"effective_coordination_number": 4.14, "oxygen_bond_angstrom": 2.027, "share_of_its_oxygens_on_Si": 0.62, "share_of_its_oxygens_on_Hf": 0.38}, "Sc": {"effective_coordination_number": 4.47, "oxygen_bond_angstrom": 2.047, "share_of_its_oxygens_on_Si": 0.45, "share_of_its_oxygens_on_Hf": 0.4}}, "Si_O_Si_bridges": 39, "oxygens_on_one_Si": 18, "O_O_bonds": 0}, "structure_from_the_learned_potentials": {"cell_angstrom": [10.5, 10.5, 29.0], "elements": "O O Si O O O O O O Si Si O Si Si Si O O O Si O O O Si O O O Si Si O O Si O O O Si O Si O O Si O O O O O Si O Si O Si Si O O Si Si Si O O O O O Si O O O O Si Si O O O O Hf Hf O Hf O O Hf O Hf O O Hf Hf O Hf O Hf O O O O O O Hf O O O O O Hf O Hf O O Hf Hf O O Hf O O O O O O O O O Hf O O O O Hf O O Hf Hf Hf O O Hf O Hf Hf O O O O O Hf O Mg O O Mg Sc Sc Sc O O Sc O Sc O O Mg O O Mg O O Mg Sc Mg O O O O", "tags": "100001000111110101000100000111101001000111011101100111001001000100101010111212121111222121222211111122111121212122212122121122121111222222221122111111111111111111111111111", "positions_angstrom": [[5.484, 4.296, 10.03], [2.27, 1.735, 8.237], [4.449, 5.534, 6.039], [8.019, 7.15, 5.047], [8.524, 3.012, 6.271], [9.722, 6.229, 9.794], [5.318, 6.712, 5.298], [0.569, 9.319, 8.487], [6.514, 10.289, 7.537], [2.734, 0.756, 9.49], [4.747, 8.28, 13.269], [5.993, 8.675, 9.762], [8.303, 10.352, 16.49], [0.385, 10.209, 11.43], [6.81, 8.898, 8.354], [9.531, 4.468, 12.527], [5.598, 1.404, 5.674], [8.329, 9.043, 8.936], [6.651, 0.181, 5.939], [6.735, 7.722, 7.244], [9.37, 0.597, 7.69], [4.445, 3.007, 17.996], [8.494, 4.187, 7.384], [1.124, 5.967, 8.162], [9.398, 8.479, 6.738], [2.342, 7.92, 7.016], [1.857, 1.486, 6.649], [0.12, 5.036, 9.112], [3.694, 1.723, 10.391], [10.181, 8.816, 10.801], [8.342, 5.525, 12.751], [7.057, 4.287, 8.084], [5.366, 2.836, 12.118], [2.818, 5.676, 5.945], [5.484, 4.293, 8.429], [2.915, 3.799, 12.262], [4.62, 2.615, 6.172], [8.17, 0.663, 5.502], [8.886, 5.684, 6.968], [6.081, 9.014, 11.38], [0.912, 9.707, 12.846], [6.214, 7.755, 12.601], [1.88, 10.378, 6.417], [4.556, 9.299, 11.963], [8.132, 6.054, 14.285], [10.036, 7.252, 11.072], [4.791, 5.529, 7.634], [9.745, 2.008, 14.936], [7.235, 9.966, 11.87], [1.972, 9.331, 7.65], [1.638, 6.504, 6.696], [8.756, 7.017, 12.095], [9.83, 0.944, 11.256], [6.439, 3.676, 11.234], [9.27, 1.555, 6.367], [6.573, 7.714, 5.625], [0.879, 6.697, 11.816], [0.367, 1.914, 6.09], [4.869, 4.063, 5.439], [7.687, 2.718, 10.873], [4.868, 2.918, 7.773], [9.285, 6.987, 6.085], [3.149, 9.836, 8.642], [6.966, 4.949, 12.114], [9.59, 3.572, 8.412], [6.321, 9.27, 5.152], [3.797, 2.398, 11.905], [9.541, 9.507, 7.994], [1.605, 0.254, 10.494], [3.066, 2.214, 5.852], [0.684, 4.068, 10.262], [0.346, 6.641, 5.694], [4.738, 4.178, 19.889], [8.214, 3.975, 19.804], [10.046, 0.337, 20.261], [3.082, 0.595, 22.416], [6.692, 0.222, 20.156], [8.331, 9.687, 21.937], [6.545, 6.842, 18.714], [6.58, 7.282, 23.951], [10.072, 1.571, 18.618], [6.442, 4.949, 16.196], [10.099, 5.566, 20.208], [4.887, 9.484, 19.786], [10.081, 5.843, 22.427], [3.077, 4.469, 23.901], [8.334, 3.178, 23.524], [1.403, 5.584, 18.226], [4.832, 8.43, 23.522], [8.224, 5.305, 18.223], [1.332, 6.959, 22.135], [4.83, 1.713, 22.131], [4.832, 6.961, 22.133], [3.079, 9.719, 23.884], [1.482, 8.127, 15.198], [8.333, 9.331, 19.862], [9.942, 6.32, 16.52], [8.28, 7.805, 18.406], [4.707, 0.409, 18.325], [3.153, 8.349, 19.773], [10.08, 7.281, 23.95], [3.081, 5.842, 22.428], [6.513, 8.204, 20.182], [1.318, 4.214, 19.784], [8.792, 10.274, 18.099], [6.393, 3.041, 19.905], [6.58, 5.845, 22.424], [2.995, 1.583, 18.644], [10.085, 2.028, 23.944], [9.334, 3.425, 15.666], [8.331, 8.433, 23.522], [8.309, 2.472, 18.358], [8.336, 4.437, 21.944], [1.335, 1.713, 22.125], [1.327, 9.684, 21.937], [4.772, 5.643, 18.39], [6.584, 9.725, 23.894], [3.04, 0.329, 20.283], [4.837, 9.686, 21.938], [10.086, 4.471, 23.902], [1.386, 9.356, 19.808], [3.081, 2.025, 23.951], [6.578, 5.542, 20.291], [1.298, 2.73, 18.22], [4.827, 4.435, 21.945], [4.831, 3.178, 23.526], [1.333, 0.216, 18.28], [6.582, 4.472, 23.896], [4.635, 4.459, 16.622], [8.438, 5.064, 16.085], [10.086, 6.788, 18.567], [3.03, 5.512, 20.339], [8.33, 6.962, 22.133], [10.083, 0.594, 22.418], [6.581, 2.031, 23.947], [1.332, 8.428, 23.522], [6.581, 0.596, 22.419], [3.084, 7.279, 23.953], [10.081, 9.723, 23.892], [8.333, 1.712, 22.131], [5.286, 8.361, 17.928], [3.041, 2.988, 20.104], [1.334, 3.177, 23.523], [1.332, 4.433, 21.942], [8.085, 1.13, 12.159], [10.08, 3.053, 20.053], [3.59, 7.15, 13.267], [3.033, 6.701, 18.75], [3.404, 5.147, 13.934], [1.405, 6.331, 15.993], [0.97, 4.693, 12.269], [10.168, 8.273, 20.042], [1.168, 8.147, 17.91], [5.042, 9.83, 16.489], [6.79, 0.462, 16.666], [2.74, 1.739, 14.73], [9.686, 0.849, 16.21], [3.419, 5.89, 15.958], [9.6, 2.652, 10.326], [3.409, 1.315, 13.006], [5.068, 8.918, 14.707], [6.53, 1.513, 18.547], [0.823, 2.06, 14.589], [3.863, 3.432, 15.062], [7.814, 8.162, 13.856], [1.299, 9.618, 16.418], [1.697, 7.979, 13.231], [3.039, 0.23, 16.137], [1.508, 5.382, 14.14], [8.328, 9.114, 15.492], [8.654, 1.568, 13.9]]}, "structure_after_r2SCAN": {"cell_angstrom": [10.5, 10.5, 29.0], "elements": "O O Si O O O O O O Si Si O Si Si Si O O O Si O O O Si O O O Si Si O O Si O O O Si O Si O O Si O O O O O Si O Si O Si Si O O Si Si Si O O O O O Si O O O O Si Si O O O O Hf Hf O Hf O O Hf O Hf O O Hf Hf O Hf O Hf O O O O O O Hf O O O O O Hf O Hf O O Hf Hf O O Hf O O O O O O O O O Hf O O O O Hf O O Hf Hf Hf O O Hf O Hf Hf O O O O O Hf O Mg O O Mg Sc Sc Sc O O Sc O Sc O O Mg O O Mg O O Mg Sc Mg O O O O", "tags": "100001000111110101000100000111101001000111011101100111001001000100101010111212121111222121222211111122111121212122212122121122121111222222221122111111111111111111111111111", "positions_angstrom": [[5.41, 4.211, 10.017], [2.27, 1.735, 8.237], [4.449, 5.534, 6.039], [8.019, 7.15, 5.047], [8.524, 3.012, 6.271], [9.707, 6.147, 9.736], [5.318, 6.712, 5.298], [0.569, 9.319, 8.487], [6.514, 10.289, 7.537], [2.719, 0.734, 9.472], [4.693, 7.911, 13.122], [5.939, 8.59, 9.692], [8.205, 9.904, 16.289], [0.382, 10.158, 11.417], [6.81, 8.898, 8.354], [9.502, 4.223, 12.177], [5.598, 1.404, 5.674], [8.324, 9.051, 8.942], [6.651, 0.181, 5.939], [6.735, 7.722, 7.244], [9.37, 0.597, 7.69], [4.265, 2.478, 17.741], [8.494, 4.187, 7.384], [1.124, 5.967, 8.162], [9.398, 8.479, 6.738], [2.342, 7.92, 7.016], [1.857, 1.486, 6.649], [0.132, 4.968, 9.053], [3.752, 1.63, 10.339], [10.174, 8.739, 10.804], [8.352, 5.299, 12.568], [7.057, 4.287, 8.084], [5.311, 2.742, 12.132], [2.818, 5.676, 5.945], [5.484, 4.293, 8.429], [2.845, 3.602, 12.17], [4.62, 2.615, 6.172], [8.17, 0.663, 5.502], [8.886, 5.684, 6.968], [6.001, 8.783, 11.318], [0.968, 9.629, 12.807], [6.135, 7.43, 12.394], [1.88, 10.378, 6.417], [4.475, 9.027, 11.904], [8.118, 5.715, 14.11], [10.038, 7.16, 11.005], [4.791, 5.529, 7.634], [9.626, 1.64, 14.834], [7.185, 9.661, 11.885], [1.972, 9.331, 7.65], [1.638, 6.504, 6.696], [8.767, 6.842, 12.021], [9.793, 0.863, 11.249], [6.361, 3.51, 11.167], [9.27, 1.555, 6.367], [6.573, 7.714, 5.625], [0.875, 6.584, 11.732], [0.367, 1.914, 6.09], [4.869, 4.063, 5.439], [7.556, 2.5, 10.784], [4.868, 2.918, 7.773], [9.285, 6.987, 6.085], [3.149, 9.836, 8.642], [6.964, 4.796, 11.945], [9.59, 3.572, 8.412], [6.321, 9.27, 5.152], [3.77, 2.244, 11.869], [9.541, 9.507, 7.994], [1.582, 0.253, 10.479], [3.066, 2.214, 5.852], [0.77, 4.004, 10.153], [0.346, 6.641, 5.694], [4.568, 3.556, 19.678], [8.056, 3.394, 19.597], [9.86, -0.288, 20.054], [2.906, -0.068, 22.197], [6.544, -0.394, 19.935], [8.156, 9.024, 21.718], [6.388, 6.265, 18.507], [6.405, 6.619, 23.731], [9.91, 1.01, 18.444], [6.288, 4.664, 16.047], [9.906, 4.938, 20.012], [4.716, 8.88, 19.575], [9.906, 5.18, 22.208], [2.902, 3.806, 23.682], [8.159, 2.515, 23.304], [1.202, 5.052, 18.053], [4.658, 7.767, 23.302], [8.129, 4.757, 18.022], [1.158, 6.296, 21.916], [4.655, 1.051, 21.911], [4.657, 6.298, 21.913], [2.904, 9.056, 23.665], [1.41, 7.799, 15.004], [8.172, 8.746, 19.638], [9.799, 5.895, 16.324], [8.102, 7.256, 18.182], [4.581, -0.127, 18.157], [2.986, 7.738, 19.534], [9.905, 6.618, 23.731], [2.906, 5.179, 22.208], [6.328, 7.59, 19.98], [1.148, 3.614, 19.571], [8.675, 9.717, 17.875], [6.221, 2.439, 19.698], [6.405, 5.182, 22.205], [2.83, 0.993, 18.392], [9.91, 1.366, 23.724], [9.198, 3.041, 15.554], [8.156, 7.77, 23.303], [8.144, 1.9, 18.166], [8.161, 3.774, 21.725], [1.16, 1.05, 21.906], [1.152, 9.022, 21.718], [4.613, 5.093, 18.245], [6.408, 9.062, 23.674], [2.869, -0.292, 20.046], [4.662, 9.023, 21.719], [9.911, 3.808, 23.682], [1.225, 8.755, 19.584], [2.906, 1.362, 23.731], [6.445, 4.927, 20.064], [1.122, 2.174, 18.005], [4.652, 3.772, 21.725], [4.656, 2.515, 23.306], [1.152, -0.333, 18.104], [6.407, 3.809, 23.676], [4.516, 4.005, 16.465], [8.3, 4.682, 15.894], [9.902, 6.2, 18.394], [2.85, 4.88, 20.123], [8.155, 6.299, 21.914], [9.908, -0.069, 22.198], [6.406, 1.368, 23.727], [1.156, 7.766, 23.302], [6.406, -0.067, 22.199], [2.909, 6.616, 23.734], [9.906, 9.06, 23.673], [8.158, 1.05, 21.911], [5.152, 7.839, 17.711], [2.882, 2.365, 19.868], [1.159, 2.514, 23.304], [1.156, 3.77, 21.723], [7.976, 0.883, 12.037], [9.916, 2.447, 19.876], [3.514, 6.818, 13.119], [2.87, 6.085, 18.551], [3.296, 4.857, 13.894], [1.257, 6.037, 15.89], [0.994, 4.569, 12.127], [10.012, 7.663, 19.827], [0.992, 7.623, 17.642], [4.909, 9.355, 16.354], [6.672, -0.053, 16.462], [2.6, 1.367, 14.597], [9.569, 0.455, 16.078], [3.261, 5.476, 15.911], [9.529, 2.71, 10.517], [3.384, 1.089, 12.886], [5.044, 8.486, 14.567], [6.389, 0.934, 18.375], [0.694, 1.722, 14.476], [3.714, 3.078, 14.884], [7.777, 7.931, 13.584], [1.078, 9.233, 16.231], [1.698, 7.849, 13.087], [2.86, -0.122, 16.042], [1.389, 5.08, 14.028], [8.367, 8.733, 15.235], [8.526, 1.228, 13.798]]}, "run_times": ["melt and quench of 2 cells with the learned potential PET-MAD, 64 runs (171 atoms): 2,186 to 6,576 s each on 4 vCPUs (AMD EPYC, Intel Xeon).", "r²SCAN relaxation, 127 runs (171 atoms): 106 to 808 s each on 16 vCPUs (AMD EPYC, Intel Xeon).", "HSE06 single point, 4 runs (171 atoms): 643 to 748 s each on 16 vCPUs (AMD EPYC)."]}